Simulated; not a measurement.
{"formula": "LaAuGa", "space_group": "Pnma", "property": "plasma frequency and Fermi velocity", "method": {"name": "r²SCAN", "program": "The DFT code and BoltzTraP2 26.3.1", "known_error": "In our tests on 28 metals, its plasma frequencies missed the measured ones by 13% in the median and were mostly too high, most of all in the magnets Fe and FeSn, at 1.7 and 2.6 times the measured."}, "notes": ["BoltzTraP2 interpolated the bands from 6000 irreducible k-points. The sums over the Fermi surface are at 300 K, without spin–orbit coupling. The plasma frequency is Drude's, unscreened. All electrons are taken to have one mean free path λ, which isn't calculated. Correlations that make electrons heavier are left out."], "structure": {"cell": {"a": 7.648, "b": 4.628, "c": 7.905}, "sites": [["La", "4c", 0.0038, 0.25, 0.2179], ["Au", "4c", 0.2866, 0.25, 0.9167], ["Ga", "4c", 0.1958, 0.25, 0.5838]], "relaxed_in": "r²SCAN", "starting_structure": "a calculated one from the Alexandria database"}, "values": {"plasma_frequency_eV": 3.21, "rms_fermi_velocity_1e5_m_per_s": 3.28, "resistivity_times_mean_free_path_1e-16_ohm_m2": 18.1, "lowest_plasma_frequency_eV": 3.03, "highest_plasma_frequency_eV": 3.32, "resistivity_times_mean_free_path_along_best_axis_1e-16_ohm_m2": 17.5, "resistivity_times_mean_free_path_along_worst_axis_1e-16_ohm_m2": 18.8}, "ground_state": {"method": "r²SCAN", "program": "dft", "energy_above_hull_meV_per_atom": 43, "magnetic_order": "none"}, "notes_on_the_results": {"notes": ["The plasma frequency is 3.32 eV along b, 3.26 along c and 3.03 along a, with a root mean square of 3.21. On their own k-mesh, these sums have 0.85 states per eV and atom at the Fermi level.", "The resistivity times λ is 17.5 × 10⁻¹⁶ Ω m² along a, 18.2 along b and 18.8 along c, with a harmonic mean of 18.1.", "The remaining notes are on the crystal's structure and ground state.", "The crystal lies 43 meV per atom above another structure of this formula, one from Alexandria in space group Imm2."]}, "run_times": {"this_property": ["r²SCAN single point with band energies, 16 runs (12 atoms, 160 k-points): from 13 s (bands at 60 k-points) to 2.6 min (bands at 1,111 k-points) on 16 vCPUs (Intel Xeon), summing to 17 min.", "BoltzTraP2, band interpolation and Boltzmann transport, 5 runs (12 atoms): from 3 s (6 bands, 60 irreducible k-points) to 34 s (7 bands, 2,223 irreducible k-points) on 4 vCPUs (Intel Xeon), summing to 54 s.", "BoltzTraP2, band interpolation and Boltzmann transport (12 atoms, 7 bands, 6,000 irreducible k-points): 1.9 min on 32 vCPUs (Intel Xeon).", "Together these used 5.7 vCPU-hours."]}}